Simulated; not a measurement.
{"formula": "Li2B4O7", "space_group": "I4_1cd", "property": "dielectric response", "method": {"name": "r²SCAN perturbation theory, at 0 K", "program": "dft", "known_error": "In our tests against measurements, in r²SCAN, electronic permittivities of main-group and closed-shell compounds were typically 4% too high (65 crystals), and static ones under 20 were 4% off (85, mostly measured at room temperature)."}, "notes": ["The indices and the reflectance, at normal incidence, hold well below the gap and above the vibrations, and the polarisability is by Clausius and Mossotti's relation. A single permittivity is a mean over directions, and the single index and the reflectance follow from the mean electronic permittivity. The principal indices are listed lowest first, and the birefringence is their spread.", "Tensors have x along a and y in the plane of a and b, and a Born tensor is that of the atom at its site's listed position, with a row for each direction of the field. An element's sites are numbered in the structure's order.", "The listed frequencies are harmonic, at Γ and transverse, with each degenerate set given once. Stability away from Γ wasn't calculated.", "The static permittivity is for a cell that keeps its shape, so it leaves out any part from a piezoelectric strain.", "The remaining notes are on the crystal's structure and ground state.", "The gap in r²SCAN is typically 20 to 30% too narrow, by our tests."], "caution": "The crystal's structure or ground state is in some doubt; see the notes after the results.", "values": {"static_permittivity": 6.17, "electronic_permittivity": 2.51, "ionic_permittivity": 3.65, "refractive_index": 1.58, "principal_refractive_indices": [1.55, 1.602, 1.602], "birefringence": 0.053, "reflectance_below_the_gap": 0.051, "electronic_polarisability_Å3_per_formula_unit": 9.34, "static_permittivity_tensor": [[6.28, 0, 0], [0, 6.28, 0], [0, 0, 5.93]], "electronic_permittivity_tensor": [[2.57, 0, 0], [0, 2.57, 0], [0, 0, 2.4]], "born_charges_e": [{"site": "Li", "mean": 1.12, "tensor": [[1.09, -0.06, 0.03], [-0.01, 1.17, 0.04], [-0.01, 0, 1.09]]}, {"site": "B1", "mean": 2.38, "tensor": [[2.41, -0.1, -0.02], [0.29, 2.56, -0.29], [-0.22, -0.22, 2.16]]}, {"site": "B2", "mean": 2.03, "tensor": [[2.29, 0.06, 0.09], [-0.12, 2.37, -0.96], [0.25, -0.96, 1.44]]}, {"site": "O1", "mean": -1.58, "tensor": [[-1.27, 0.23, 0], [0.42, -1.97, 0], [0, 0, -1.5]]}, {"site": "O2", "mean": -1.56, "tensor": [[-1.9, -0.17, 0.3], [-0.37, -1.47, 0.51], [0.38, 0.44, -1.3]]}, {"site": "O3", "mean": -1.56, "tensor": [[-1.95, 0.12, -0.61], [0.13, -1.5, 0.1], [-0.61, 0.07, -1.24]]}, {"site": "O4", "mean": -1.61, "tensor": [[-1.32, 0, -0.02], [-0.03, -2.13, 0.88], [0.01, 0.89, -1.39]]}], "infrared_active_frequencies_cm-1": [111, 133, 139, 167, 168, 190, 211, 213, 235, 272, 287, 304, 320, 330, 364, 364, 378, 381, 390, 425, 429, 433, 467, 498, 510, 515, 519, 552, 598, 660, 668, 683, 689, 708, 720, 725, 760, 777, 812, 840, 864, 871, 915, 931, 977, 978, 989, 1043, 1134, 1150, 1179, 1312, 1339, 1359, 1405, 1439, 1470], "permittivity_that_each_adds": [0.01, 0.35, 0.0, 0.04, 0.03, 0.02, 0.25, 0.39, 0.24, 0.3, 0.01, 0.0, 0.04, 0.01, 0.03, 0.07, 0.2, 0.0, 0.02, 0.29, 0.0, 0.0, 0.01, 0.0, 0.01, 0.01, 0.01, 0.01, 0.0, 0.01, 0.03, 0.02, 0.03, 0.01, 0.02, 0.0, 0.01, 0.03, 0.0, 0.0, 0.16, 0.07, 0.12, 0.04, 0.23, 0.09, 0.04, 0.0, 0.05, 0.01, 0.0, 0.0, 0.1, 0.14, 0.03, 0.0, 0.0], "other_optical_frequencies_cm-1": [100, 164, 169, 208, 211, 235, 239, 243, 257, 282, 286, 301, 329, 347, 357, 364, 369, 375, 400, 416, 428, 447, 464, 482, 493, 518, 523, 528, 544, 550, 664, 672, 707, 713, 727, 731, 776, 777, 778, 848, 876, 877, 913, 918, 990, 1052, 1098, 1100, 1182, 1186, 1218, 1321, 1358, 1371, 1402, 1458, 1506], "highest_polar_longitudinal_frequency_cm-1": 1492}, "measured": ["Measured: highest zone-centre phonon 1428 cm⁻¹ (Raman scattering).", "Measured: refractive index 1.5422 (at 1100 nm, along c, 293 K).", "Measured: refractive index 1.613 (single crystal, at 546.07 nm, in the basal plane, 298 K).", "Measured: size of the birefringence 0.055 (at 1014 nm).", "Measured: static permittivity 9.5 (single crystal, for (110)-<001> SAW cut).", "Measured: static permittivity 8.2 (single crystal, surface-wave substrate)."], "structure": {"cell": {"a": 9.443, "c": 10.471}, "sites": [["Li", "16b", 0.1569, 0.1727, 0], ["B", "16b", 0.0521, 0.1128, 0.7409], ["B", "16b", 0.0853, 0.3317, 0.6093], ["O", "8a", 0, 0, 0.1613], ["O", "16b", 0.058, 0.3438, 0.089], ["O", "16b", 0.0689, 0.1778, 0.3134], ["O", "16b", 0.1362, 0.2193, 0.6753]], "relaxed_in": "r²SCAN", "starting_structure": "a measured one from the Crystallography Open Database"}, "ground_state": {"method": "r²SCAN", "program": "dft", "energy_above_hull_meV_per_atom": 1, "magnetic_order": "none"}, "notes_on_the_results": {"notes": ["Of the 3.65 that the ions add to the mean permittivity, 0.39 comes from the vibration at 213 cm⁻¹ (kinetic energy 59% Li and 39% O), 0.35 from that at 133 cm⁻¹ (75% O, 15% B and 10% Li) and 0.30 from that at 272 cm⁻¹ (45% O, 43% Li and 12% B). The polar vibrations' mean frequency, weighted by what each adds and taken over inverse squares, is 263 cm⁻¹.", "The lowest optical vibration's kinetic energy is 70% O and 28% B, and the highest one's 68% B and 32% O.", "The remaining notes are on the crystal's structure and ground state.", "Learned potentials relaxed some other structures of this formula and put them higher, and DFT didn't calculate them, so one may still be lower."]}, "run_times": {"this_property": ["r²SCAN DFPT Γ-point phonons, permittivity and Born charges with their ground state (52 atoms, 3×3×3 k-mesh, further k-points of its own for the field's response): 61 s on 16 vCPUs (AMD EPYC)."]}}